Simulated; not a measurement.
{"formula": "LiPbPaS4", "space_group": "Imma", "property": "spin–orbit splittings at the band edges", "method": {"name": "r²SCAN with spin–orbit coupling", "program": "dft", "known_error": "In our tests on 11 semiconductors with no atom heavier than tellurium, r²SCAN's split-off energies were typically 5% under the measured ones (in Carrier and Wei, arXiv:cond-mat/0403409), while its gaps are usually too narrow, and its spin splittings have had only one test against measurement (Sakano et al., arXiv:1205.3005)."}, "notes": ["The bands, and so the gap, were made self-consistent with spin–orbit coupling, with no atom moved.", "The crystal has an inversion, which with time reversal keeps every level twofold, so no band's spins are split.", "Coordinates of k are in the reciprocal axes of the conventional cell.", "The remaining notes are on the crystal's structure and ground state.", "Few compounds of Pa have been made, so a missing competing phase is likelier than usual.", "Without spin–orbit coupling, the gap in r²SCAN+rVV10 of a compound of Pb, Bi or Po can be far wider than the real one, as it is in PbTe and Bi₂Te₃.", "With spin–orbit coupling a gap in r²SCAN+rVV10 is usually too narrow, so it needn't be nearer the real one than the gap without."], "structure": {"cell": {"a": 7.831, "b": 8.128, "c": 11.684}, "sites": [["Li", "4e", 0, 0.25, 0.6433], ["Pb", "4c", 0.25, 0.25, 0.25], ["Pa", "4a", 0, 0, 0], ["S", "8h", 0, 0.011, 0.7799], ["S", "8i", 0.2281, 0.25, 0.9999]], "relaxed_in": "r²SCAN+rVV10", "starting_structure": "a calculated one from the Alexandria database"}, "values": {"r²SCAN_gap_without_the_coupling_eV": 1.35, "r²SCAN_gap_with_the_coupling_eV": 1.14, "valence_top_at": "zone-boundary point k = (0, 0, 1)", "conduction_bottom_at": "Γ", "valence_spin_splitting_meV": 0, "valence_spin_splitting_coefficient_α_eV_Å": 0, "conduction_spin_splitting_meV": 0, "conduction_spin_splitting_coefficient_α_eV_Å": 0}, "ground_state": {"method": "r²SCAN+rVV10", "program": "dft", "energy_above_hull_meV_per_atom": 50, "magnetic_order": "none"}, "notes_on_the_results": {"notes": ["Without the coupling, neither edge is a threefold level that lies clear of the other bands, so no split-off energy is given."]}, "run_times": {"this_property": ["r²SCAN single point, 2 runs (14 atoms): 11 s (3×3×3 k-mesh) and 19 s (5×5×5 k-mesh) on 4 vCPUs (Intel Xeon).", "r²SCAN single point with band energies (14 atoms, 3×3×3 k-mesh, bands at 54 k-points): 10 s on 16 vCPUs (Intel Xeon).", "r²SCAN single point with band energies (14 atoms, 3×3×3 k-mesh, bands at 26 k-points): 24 s on 4 vCPUs (Intel Xeon).", "r²SCAN+SOC single point with band energies (14 atoms, 3×3×3 k-mesh, with a search for the band edges over many further k-points): 12 s on 16 vCPUs (Intel Xeon).", "Together these used 9.5 vCPU-minutes."]}}